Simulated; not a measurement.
{"formula": "MnRh2Te4", "space_group": "Fd-3m", "property": "effective masses", "method": {"name": "r²SCAN+rVV10 without spin–orbit coupling or phonons, as the bare bands' conductivity masses, averaged over each edge's carriers at 300 K", "program": "The DFT code and BoltzTraP2 26.3.1", "known_error": "We have no test on magnets or on bands as narrow as its holes', whose masses depend strongly on the functional, and whose real carriers often hop as small polarons."}, "notes": ["The distance to the next band is the least at one k-point, among the states within 0.1 eV of the edge.", "The moments are held in their order, which a real crystal may have lost at 300 K. Another order, even of nearly the same energy, can halve or double a heavy mass.", "Coordinates of k are in the reciprocal axes of the conventional cell.", "The remaining notes are on the crystal's structure and ground state.", "Without a U, the gap in r²SCAN+rVV10 of a compound with moments on an open d shell can be several times too narrow.", "With spin–orbit coupling a gap in r²SCAN+rVV10 is usually too narrow, so it needn't be nearer the real one than the gap without.", "r²SCAN+rVV10 can choose the wrong magnetic order, or give one to a crystal that really has none."], "caution": "Some of these results are doubtful; see the notes after them.", "values": {"electron_mass_mₑ": 0.54, "electron_density_of_states_mass_mₑ": 2.3, "effective_density_of_conduction_states_at_300_K_per_cm3": 9e+19, "conduction_bottom_at": "near k = (1, 0.09, 0.09)", "distance_to_the_next_conduction_band_of_its_spin_eV": 0.0, "hole_mass_mₑ": 3.5, "hole_density_of_states_mass_mₑ": 15, "effective_density_of_valence_states_at_300_K_per_cm3": 1.4e+21, "valence_top_at": "near k = (0.29, 0.29, 0)", "distance_to_the_next_valence_band_of_its_spin_eV": 0.0}, "structure": {"origin_choice": 2, "cell": {"a": 11.204}, "sites": [["Mn", "8a", 0.125, 0.125, 0.125], ["Rh", "16d", 0.5, 0.5, 0.5], ["Te", "32e", 0.2634, 0.2634, 0.2634]], "relaxed_in": "r²SCAN+rVV10", "starting_structure": "a calculated one from the Alexandria database"}, "ground_state": {"method": "r²SCAN+rVV10", "program": "dft", "energy_above_hull_meV_per_atom": 43, "magnetic_order": "antiferromagnetic"}, "notes_on_the_results": {"notes": ["Spin–orbit coupling, which is left out, takes much of r²SCAN+rVV10's gap, so the real masses may be far from these, and even several times lighter.", "HSE06 puts the valence top at Γ, so the holes' masses may differ from these.", "The real crystal may be a metal, without these band edges."]}, "run_times": {"this_property": ["r²SCAN+rVV10 single point with band energies, 6 runs (14 atoms, 5×5×5 k-mesh, spin-polarised): from 12 s (bands at 16 k-points) to 2.1 min (bands at 320 k-points) on 16 vCPUs, summing to 7.1 min.", "r²SCAN+rVV10 single point with band energies (14 atoms, 5×5×5 k-mesh, bands at 2 k-points, spin-polarised): 34 s on 4 vCPUs (Intel Xeon).", "BoltzTraP2, band interpolation and Boltzmann transport (14 atoms, 14 bands, 410 irreducible k-points): 18 s on 4 vCPUs (AMD EPYC).", "Together these used 1.9 vCPU-hours."]}}